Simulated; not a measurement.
{"series": "A free film of polar orthorhombic (Pca2₁) ZrO2 with (011) faces, at its crystal's own lattice, with 1 × (OH⁻ added on the polarisation's positive face and H⁺ added on its negative one) in the cell", "what_changes": "the thickness", "about": "These values are gathered from the members' own records, and the series may have further members that aren't given here. A pair of members is compared in the methods that have both. The methods disagree on it if two put it in opposite orders, each by more than any stated margin, and it's otherwise too close to tell if one is within that margin. Signs are counted likewise. A percentage is null where the mean size is within the margin. Agreement between methods doesn't show that they're right.", "quantities": [{"quantity": "the mean surface energy of its two faces, against free H2O at 0 K, in J/m²", "methods_and_checks": ["Single points, in VASP unless another code is named, on r²SCAN+rVV10 structures that the learned potential PET-MAD searched, at 0 K with static nuclei. One-shot HSE06 is HSE06's energy and levels on r²SCAN+rVV10's orbitals, without self-consistency. It hasn't been checked against measurements. A search with twice the effort, from another seed, found a lower form, by over 0.02 J/m², in 3 of 34 films with an ending or moved ions that keep their phase. The largest gain was 0.09 J/m², or 8% of their mean surface energy. The records give the forms so found, but a film with no such start may have missed as much."], "members": [{"member": "4 layers", "r²SCAN+rVV10": 1.235, "r²SCAN": 1.031, "PBEsol": 0.952, "LDA": 1.11, "one-shot HSE06": 0.945, "HSE06": 0.943}, {"member": "6 layers", "note": "The bare film that its change counts from is only metastable, 0.50 J/m² over one that has left the phase, in r²SCAN+rVV10.", "r²SCAN+rVV10": 1.342, "r²SCAN": 1.131, "PBEsol": 1.053, "LDA": 1.213, "one-shot HSE06": 1.052, "HSE06": 1.05}, {"member": "8 layers", "note": "The bare film that its change counts from is only metastable, 0.37 J/m² over one that has left the phase, in r²SCAN+rVV10.", "r²SCAN+rVV10": 1.339, "r²SCAN": 1.127, "PBEsol": 1.049, "LDA": 1.21, "one-shot HSE06": 1.049, "HSE06": 1.046}, {"member": "12 layers", "note": "The bare film that its change counts from is only metastable, 0.49 J/m² over one that has left the phase, in r²SCAN+rVV10.", "r²SCAN+rVV10": 1.343, "r²SCAN": 1.13, "PBEsol": 1.052, "LDA": 1.213, "one-shot HSE06": 1.054}], "agreement": {"margin": 0.02, "all methods": {"on_each_member's_sign": {"agree": 4, "disagree": 0}, "on_each_pair's_order": {"agree": 3, "disagree": 0, "too_close_to_tell": 3}}, "r²SCAN against r²SCAN+rVV10": {"on_each_member's_sign": {"agree": 4, "disagree": 0}, "on_each_pair's_order": {"agree": 3, "disagree": 0, "too_close_to_tell": 3}, "mean_difference": -0.21, "mean_absolute_difference_as_percent_of_the_mean_size": 16.0, "mean_absolute_difference_in_changes_between_members_as_percent_of_their_mean_size": 8.6}, "PBEsol against r²SCAN+rVV10": {"on_each_member's_sign": {"agree": 4, "disagree": 0}, "on_each_pair's_order": {"agree": 3, "disagree": 0, "too_close_to_tell": 3}, "mean_difference": -0.288, "mean_absolute_difference_as_percent_of_the_mean_size": 21.9, "mean_absolute_difference_in_changes_between_members_as_percent_of_their_mean_size": 7.6}, "LDA against r²SCAN+rVV10": {"on_each_member's_sign": {"agree": 4, "disagree": 0}, "on_each_pair's_order": {"agree": 3, "disagree": 0, "too_close_to_tell": 3}, "mean_difference": -0.128, "mean_absolute_difference_as_percent_of_the_mean_size": 9.8, "mean_absolute_difference_in_changes_between_members_as_percent_of_their_mean_size": 4.6}, "one-shot HSE06 against r²SCAN+rVV10": {"on_each_member's_sign": {"agree": 4, "disagree": 0}, "on_each_pair's_order": {"agree": 3, "disagree": 0, "too_close_to_tell": 3}, "mean_difference": -0.29, "mean_absolute_difference_as_percent_of_the_mean_size": 22.0, "mean_absolute_difference_in_changes_between_members_as_percent_of_their_mean_size": 0.9}, "HSE06 against r²SCAN+rVV10": {"on_each_member's_sign": {"agree": 3, "disagree": 0}, "on_each_pair's_order": {"agree": 2, "disagree": 0, "too_close_to_tell": 1}, "mean_difference": -0.292, "mean_absolute_difference_as_percent_of_the_mean_size": 22.4, "mean_absolute_difference_in_changes_between_members_as_percent_of_their_mean_size": 0.9}}}, {"quantity": "the film's energy over the compound's usual crystal, against free H2O at 0 K, in meV per cation", "methods_and_checks": ["Single points, in VASP unless another code is named, on r²SCAN+rVV10 structures that the learned potential PET-MAD searched, at 0 K with static nuclei. One-shot HSE06 is HSE06's energy and levels on r²SCAN+rVV10's orbitals, without self-consistency. It hasn't been checked against measurements. A search with twice the effort, from another seed, found a lower form, by over 0.02 J/m², in 3 of 34 films with an ending or moved ions that keep their phase. The largest gain was 0.09 J/m², or 8% of their mean surface energy. The records give the forms so found, but a film with no such start may have missed as much."], "members": [{"member": "4 layers", "r²SCAN+rVV10": 763.6, "r²SCAN": 658.3, "PBEsol": 614.4, "LDA": 695.2, "one-shot HSE06": 620.1, "HSE06": 619.2}, {"member": "6 layers", "note": "The bare film that its change counts from is only metastable, 0.50 J/m² over one that has left the phase, in r²SCAN+rVV10.", "r²SCAN+rVV10": 562.9, "r²SCAN": 495.2, "PBEsol": 466.6, "LDA": 517.7, "one-shot HSE06": 476.6, "HSE06": 475.9}, {"member": "8 layers", "note": "The bare film that its change counts from is only metastable, 0.37 J/m² over one that has left the phase, in r²SCAN+rVV10.", "r²SCAN+rVV10": 430.0, "r²SCAN": 382.6, "PBEsol": 361.9, "LDA": 397.3, "one-shot HSE06": 371.9, "HSE06": 371.5}, {"member": "12 layers", "note": "The bare film that its change counts from is only metastable, 0.49 J/m² over one that has left the phase, in r²SCAN+rVV10.", "r²SCAN+rVV10": 299.1, "r²SCAN": 272.4, "PBEsol": 259.3, "LDA": 278.9, "one-shot HSE06": 269.7}], "agreement": {"margin": 3.0, "all methods": {"on_each_member's_sign": {"agree": 4, "disagree": 0}, "on_each_pair's_order": {"agree": 6, "disagree": 0}}, "r²SCAN against r²SCAN+rVV10": {"on_each_member's_sign": {"agree": 4, "disagree": 0}, "on_each_pair's_order": {"agree": 6, "disagree": 0}, "mean_difference": -61.8, "mean_absolute_difference_as_percent_of_the_mean_size": 12.0, "mean_absolute_difference_in_changes_between_members_as_percent_of_their_mean_size": 16.8}, "PBEsol against r²SCAN+rVV10": {"on_each_member's_sign": {"agree": 4, "disagree": 0}, "on_each_pair's_order": {"agree": 6, "disagree": 0}, "mean_difference": -88.4, "mean_absolute_difference_as_percent_of_the_mean_size": 17.2, "mean_absolute_difference_in_changes_between_members_as_percent_of_their_mean_size": 23.3}, "LDA against r²SCAN+rVV10": {"on_each_member's_sign": {"agree": 4, "disagree": 0}, "on_each_pair's_order": {"agree": 6, "disagree": 0}, "mean_difference": -41.6, "mean_absolute_difference_as_percent_of_the_mean_size": 8.1, "mean_absolute_difference_in_changes_between_members_as_percent_of_their_mean_size": 10.3}, "one-shot HSE06 against r²SCAN+rVV10": {"on_each_member's_sign": {"agree": 4, "disagree": 0}, "on_each_pair's_order": {"agree": 6, "disagree": 0}, "mean_difference": -79.3, "mean_absolute_difference_as_percent_of_the_mean_size": 15.4, "mean_absolute_difference_in_changes_between_members_as_percent_of_their_mean_size": 24.3}, "HSE06 against r²SCAN+rVV10": {"on_each_member's_sign": {"agree": 3, "disagree": 0}, "on_each_pair's_order": {"agree": 3, "disagree": 0}, "mean_difference": -96.6, "mean_absolute_difference_as_percent_of_the_mean_size": 16.5, "mean_absolute_difference_in_changes_between_members_as_percent_of_their_mean_size": 25.7}}}, {"quantity": "the film's gap, in eV", "methods_and_checks": ["Single points, in VASP unless another code is named, on r²SCAN+rVV10 structures that the learned potential PET-MAD searched, at 0 K with static nuclei. One-shot HSE06 is HSE06's energy and levels on r²SCAN+rVV10's orbitals, without self-consistency. The crystals' ionisation energies in HSE06, one-shot or self-consistent, against 9 from photoemission on oxides and GaN: 7% off on average (our mark is 10%), and 3 are too large in size; the changes between them are 71% off (mark 50%), and 24 of 27 go the right way. This missed our marks. A search with twice the effort, from another seed, found a lower form, by over 0.02 J/m², in 3 of 34 films with an ending or moved ions that keep their phase. The largest gain was 0.09 J/m², or 8% of their mean surface energy. The records give the forms so found, but a film with no such start may have missed as much. With hydrogen on the faces, the levels depend on which of several nearly tied arrangements is lowest. In 33 of our first 94 watered films with several forms, those within 0.1 eV of each other differed by over 0.5 eV in the vacuum's step, and by up to 1.9 eV, or 30% of an ionisation energy. One-shot gaps are wider than self-consistent ones by 10% in TiO2, 32% in CeO2, and within 5% of them in our other compounds that had both."], "members": [{"member": "4 layers", "r²SCAN+rVV10": 4.02, "one-shot HSE06": 5.21, "HSE06": 5.05}, {"member": "6 layers", "note": "The bare film that its change counts from is only metastable, 0.50 J/m² over one that has left the phase, in r²SCAN+rVV10.", "r²SCAN+rVV10": 3.89, "one-shot HSE06": 5.08, "HSE06": 4.9}, {"member": "8 layers", "note": "The bare film that its change counts from is only metastable, 0.37 J/m² over one that has left the phase, in r²SCAN+rVV10.", "r²SCAN+rVV10": 3.82, "one-shot HSE06": 5.01, "HSE06": 4.79}, {"member": "12 layers", "note": "The bare film that its change counts from is only metastable, 0.49 J/m² over one that has left the phase, in r²SCAN+rVV10.", "r²SCAN+rVV10": 3.69, "one-shot HSE06": 4.88}], "agreement": {"margin": 0.05, "all methods": {"on_each_member's_sign": {"agree": 4, "disagree": 0}, "on_each_pair's_order": {"agree": 6, "disagree": 0}}, "one-shot HSE06 against r²SCAN+rVV10": {"on_each_member's_sign": {"agree": 4, "disagree": 0}, "on_each_pair's_order": {"agree": 6, "disagree": 0}, "mean_difference": 1.19, "mean_absolute_difference_as_percent_of_the_mean_size": 30.9, "mean_absolute_difference_in_changes_between_members_as_percent_of_their_mean_size": 0.0}, "HSE06 against r²SCAN+rVV10": {"on_each_member's_sign": {"agree": 3, "disagree": 0}, "on_each_pair's_order": {"agree": 3, "disagree": 0}, "mean_difference": 1.0, "mean_absolute_difference_as_percent_of_the_mean_size": 25.7, "mean_absolute_difference_in_changes_between_members_as_percent_of_their_mean_size": 30.0}}}, {"quantity": "the crystal's ionisation energy through the film's faces, as their mean, in eV", "methods_and_checks": ["Single points, in VASP unless another code is named, on r²SCAN+rVV10 structures that the learned potential PET-MAD searched, at 0 K with static nuclei. One-shot HSE06 is HSE06's energy and levels on r²SCAN+rVV10's orbitals, without self-consistency. The crystals' ionisation energies in HSE06, one-shot or self-consistent, against 9 from photoemission on oxides and GaN: 7% off on average (our mark is 10%), and 3 are too large in size; the changes between them are 71% off (mark 50%), and 24 of 27 go the right way. This missed our marks. A search with twice the effort, from another seed, found a lower form, by over 0.02 J/m², in 3 of 34 films with an ending or moved ions that keep their phase. The largest gain was 0.09 J/m², or 8% of their mean surface energy. The records give the forms so found, but a film with no such start may have missed as much. With hydrogen on the faces, the levels depend on which of several nearly tied arrangements is lowest. In 33 of our first 94 watered films with several forms, those within 0.1 eV of each other differed by over 0.5 eV in the vacuum's step, and by up to 1.9 eV, or 30% of an ionisation energy. One-shot gaps are wider than self-consistent ones by 10% in TiO2, 32% in CeO2, and within 5% of them in our other compounds that had both."], "members": [{"member": "4 layers", "r²SCAN+rVV10": 6.64, "one-shot HSE06": 7.39, "HSE06": 7.38}, {"member": "6 layers", "note": "The bare film that its change counts from is only metastable, 0.50 J/m² over one that has left the phase, in r²SCAN+rVV10.", "r²SCAN+rVV10": 6.71, "one-shot HSE06": 7.45, "HSE06": 7.45}, {"member": "8 layers", "note": "The bare film that its change counts from is only metastable, 0.37 J/m² over one that has left the phase, in r²SCAN+rVV10.", "r²SCAN+rVV10": 6.69, "one-shot HSE06": 7.44, "HSE06": 7.43}, {"member": "12 layers", "note": "The bare film that its change counts from is only metastable, 0.49 J/m² over one that has left the phase, in r²SCAN+rVV10.", "r²SCAN+rVV10": 6.67, "one-shot HSE06": 7.42}], "agreement": {"margin": 0.05, "all methods": {"on_each_member's_sign": {"agree": 4, "disagree": 0}, "on_each_pair's_order": {"agree": 1, "disagree": 0, "too_close_to_tell": 5}}, "one-shot HSE06 against r²SCAN+rVV10": {"on_each_member's_sign": {"agree": 4, "disagree": 0}, "on_each_pair's_order": {"agree": 1, "disagree": 0, "too_close_to_tell": 5}, "mean_difference": 0.748, "mean_absolute_difference_as_percent_of_the_mean_size": 11.2, "mean_absolute_difference_in_changes_between_members_as_percent_of_their_mean_size": null}, "HSE06 against r²SCAN+rVV10": {"on_each_member's_sign": {"agree": 3, "disagree": 0}, "on_each_pair's_order": {"agree": 1, "disagree": 0, "too_close_to_tell": 2}, "mean_difference": 0.74, "mean_absolute_difference_as_percent_of_the_mean_size": 11.1, "mean_absolute_difference_in_changes_between_members_as_percent_of_their_mean_size": null}}}, {"quantity": "the mean surface stress, in N/m", "methods_and_checks": ["Single points, in VASP unless another code is named, on r²SCAN+rVV10 structures that the learned potential PET-MAD searched, at 0 K with static nuclei. One-shot HSE06 is HSE06's energy and levels on r²SCAN+rVV10's orbitals, without self-consistency. It hasn't been checked against measurements. A search with twice the effort, from another seed, found a lower form, by over 0.02 J/m², in 3 of 34 films with an ending or moved ions that keep their phase. The largest gain was 0.09 J/m², or 8% of their mean surface energy. The records give the forms so found, but a film with no such start may have missed as much."], "members": [{"member": "4 layers", "r²SCAN+rVV10": 1.27}, {"member": "6 layers", "note": "The bare film that its change counts from is only metastable, 0.50 J/m² over one that has left the phase, in r²SCAN+rVV10.", "r²SCAN+rVV10": 1.78}, {"member": "8 layers", "note": "The bare film that its change counts from is only metastable, 0.37 J/m² over one that has left the phase, in r²SCAN+rVV10.", "r²SCAN+rVV10": 1.78}, {"member": "12 layers", "note": "The bare film that its change counts from is only metastable, 0.49 J/m² over one that has left the phase, in r²SCAN+rVV10.", "r²SCAN+rVV10": 1.89}]}, {"quantity": "the vacuum's level beside the polarisation's negative face, over that beside its positive one, in eV", "methods_and_checks": ["Single points, in VASP unless another code is named, on r²SCAN+rVV10 structures that the learned potential PET-MAD searched, at 0 K with static nuclei. One-shot HSE06 is HSE06's energy and levels on r²SCAN+rVV10's orbitals, without self-consistency. It hasn't been checked against measurements. A search with twice the effort, from another seed, found a lower form, by over 0.02 J/m², in 3 of 34 films with an ending or moved ions that keep their phase. The largest gain was 0.09 J/m², or 8% of their mean surface energy. The records give the forms so found, but a film with no such start may have missed as much. With hydrogen on the faces, the levels depend on which of several nearly tied arrangements is lowest. In 33 of our first 94 watered films with several forms, those within 0.1 eV of each other differed by over 0.5 eV in the vacuum's step, and by up to 1.9 eV, or 30% of an ionisation energy."], "members": [{"member": "4 layers", "r²SCAN+rVV10": -1.04, "r²SCAN": -1.05, "PBEsol": -0.92, "LDA": -0.89}, {"member": "6 layers", "note": "The bare film that its change counts from is only metastable, 0.50 J/m² over one that has left the phase, in r²SCAN+rVV10.", "r²SCAN+rVV10": -1.02, "r²SCAN": -1.03, "PBEsol": -0.89, "LDA": -0.86}, {"member": "8 layers", "note": "The bare film that its change counts from is only metastable, 0.37 J/m² over one that has left the phase, in r²SCAN+rVV10.", "r²SCAN+rVV10": -1.14, "r²SCAN": -1.15, "PBEsol": -0.99, "LDA": -0.96}, {"member": "12 layers", "note": "The bare film that its change counts from is only metastable, 0.49 J/m² over one that has left the phase, in r²SCAN+rVV10.", "r²SCAN+rVV10": -1.25, "r²SCAN": -1.26, "PBEsol": -1.08, "LDA": -1.04}], "agreement": {"margin": 0.05, "all methods": {"on_each_member's_sign": {"agree": 4, "disagree": 0}, "on_each_pair's_order": {"agree": 5, "disagree": 0, "too_close_to_tell": 1}}, "r²SCAN against r²SCAN+rVV10": {"on_each_member's_sign": {"agree": 4, "disagree": 0}, "on_each_pair's_order": {"agree": 5, "disagree": 0, "too_close_to_tell": 1}, "mean_difference": -0.01, "mean_absolute_difference_as_percent_of_the_mean_size": 0.9, "mean_absolute_difference_in_changes_between_members_as_percent_of_their_mean_size": 0.0}, "PBEsol against r²SCAN+rVV10": {"on_each_member's_sign": {"agree": 4, "disagree": 0}, "on_each_pair's_order": {"agree": 5, "disagree": 0, "too_close_to_tell": 1}, "mean_difference": 0.142, "mean_absolute_difference_as_percent_of_the_mean_size": 12.8, "mean_absolute_difference_in_changes_between_members_as_percent_of_their_mean_size": 21.5}, "LDA against r²SCAN+rVV10": {"on_each_member's_sign": {"agree": 4, "disagree": 0}, "on_each_pair's_order": {"agree": 5, "disagree": 0, "too_close_to_tell": 1}, "mean_difference": 0.175, "mean_absolute_difference_as_percent_of_the_mean_size": 15.7, "mean_absolute_difference_in_changes_between_members_as_percent_of_their_mean_size": 25.3}}}, {"quantity": "the polar shift in the film's middle, as a percentage of the crystal's", "methods_and_checks": ["Single points, in VASP unless another code is named, on r²SCAN+rVV10 structures that the learned potential PET-MAD searched, at 0 K with static nuclei. One-shot HSE06 is HSE06's energy and levels on r²SCAN+rVV10's orbitals, without self-consistency. It hasn't been checked against measurements. A search with twice the effort, from another seed, found a lower form, by over 0.02 J/m², in 3 of 34 films with an ending or moved ions that keep their phase. The largest gain was 0.09 J/m², or 8% of their mean surface energy. The records give the forms so found, but a film with no such start may have missed as much. With hydrogen on the faces, the levels depend on which of several nearly tied arrangements is lowest. In 33 of our first 94 watered films with several forms, those within 0.1 eV of each other differed by over 0.5 eV in the vacuum's step, and by up to 1.9 eV, or 30% of an ionisation energy."], "members": [{"member": "4 layers", "r²SCAN+rVV10": 115.0}, {"member": "6 layers", "note": "The bare film that its change counts from is only metastable, 0.50 J/m² over one that has left the phase, in r²SCAN+rVV10.", "r²SCAN+rVV10": 110.0}, {"member": "8 layers", "note": "The bare film that its change counts from is only metastable, 0.37 J/m² over one that has left the phase, in r²SCAN+rVV10.", "r²SCAN+rVV10": 106.0}, {"member": "12 layers", "note": "The bare film that its change counts from is only metastable, 0.49 J/m² over one that has left the phase, in r²SCAN+rVV10.", "r²SCAN+rVV10": 103.0}]}, {"quantity": "the energy of the change from the bare film, against free H2O at 0 K, in eV for each pair of charges", "methods_and_checks": ["Single points, in VASP unless another code is named, on r²SCAN+rVV10 structures that the learned potential PET-MAD searched, at 0 K with static nuclei. One-shot HSE06 is HSE06's energy and levels on r²SCAN+rVV10's orbitals, without self-consistency. It hasn't been checked against measurements. A search with twice the effort, from another seed, found a lower form, by over 0.02 J/m², in 3 of 34 films with an ending or moved ions that keep their phase. The largest gain was 0.09 J/m², or 8% of their mean surface energy. The records give the forms so found, but a film with no such start may have missed as much."], "members": [{"member": "6 layers", "note": "The bare film that its change counts from is only metastable, 0.50 J/m² over one that has left the phase, in r²SCAN+rVV10.", "r²SCAN+rVV10": -3.148, "r²SCAN": -2.992, "PBEsol": -2.889, "LDA": -3.31, "one-shot HSE06": -2.807, "HSE06": -2.815}, {"member": "8 layers", "note": "The bare film that its change counts from is only metastable, 0.37 J/m² over one that has left the phase, in r²SCAN+rVV10.", "r²SCAN+rVV10": -2.824, "r²SCAN": -2.661, "PBEsol": -2.476, "LDA": -2.794, "one-shot HSE06": -2.449, "HSE06": -2.451}, {"member": "12 layers", "note": "The bare film that its change counts from is only metastable, 0.49 J/m² over one that has left the phase, in r²SCAN+rVV10.", "r²SCAN+rVV10": -3.824, "r²SCAN": -3.642, "PBEsol": -3.497, "LDA": -3.912, "one-shot HSE06": -3.416}], "agreement": {"margin": 0.03, "all methods": {"on_each_member's_sign": {"agree": 3, "disagree": 0}, "on_each_pair's_order": {"agree": 3, "disagree": 0}}, "r²SCAN against r²SCAN+rVV10": {"on_each_member's_sign": {"agree": 3, "disagree": 0}, "on_each_pair's_order": {"agree": 3, "disagree": 0}, "mean_difference": 0.167, "mean_absolute_difference_as_percent_of_the_mean_size": 5.1, "mean_absolute_difference_in_changes_between_members_as_percent_of_their_mean_size": 2.6}, "PBEsol against r²SCAN+rVV10": {"on_each_member's_sign": {"agree": 3, "disagree": 0}, "on_each_pair's_order": {"agree": 3, "disagree": 0}, "mean_difference": 0.311, "mean_absolute_difference_as_percent_of_the_mean_size": 9.5, "mean_absolute_difference_in_changes_between_members_as_percent_of_their_mean_size": 8.9}, "LDA against r²SCAN+rVV10": {"on_each_member's_sign": {"agree": 3, "disagree": 0}, "on_each_pair's_order": {"agree": 3, "disagree": 0}, "mean_difference": -0.0733, "mean_absolute_difference_as_percent_of_the_mean_size": 2.9, "mean_absolute_difference_in_changes_between_members_as_percent_of_their_mean_size": 19.2}, "one-shot HSE06 against r²SCAN+rVV10": {"on_each_member's_sign": {"agree": 3, "disagree": 0}, "on_each_pair's_order": {"agree": 3, "disagree": 0}, "mean_difference": 0.375, "mean_absolute_difference_as_percent_of_the_mean_size": 11.5, "mean_absolute_difference_in_changes_between_members_as_percent_of_their_mean_size": 6.7}, "HSE06 against r²SCAN+rVV10": {"on_each_member's_sign": {"agree": 2, "disagree": 0}, "on_each_pair's_order": {"agree": 1, "disagree": 0}, "mean_difference": 0.353, "mean_absolute_difference_as_percent_of_the_mean_size": 11.8, "mean_absolute_difference_in_changes_between_members_as_percent_of_their_mean_size": 12.3}}}]}